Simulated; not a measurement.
{"formula": "Fe15Ir", "space_group": "Pm-3m", "property": "thermal expansion", "method": {"name": "the quasi-harmonic approximation to first order (Grüneisen's relation), by finite displacements in r²SCAN", "program": "The DFT code for the forces and stresses, with our own scripts for the phonons and their sums", "known_error": "In our test of r²SCAN on 24 metals, mostly elements, the mean coefficient near 300 K was typically 10% from the measured one, and nine in ten were within 27%."}, "notes": ["The phonons are frozen waves at one special wavevector, in a supercell of 32 atoms, with the crystal pulled and pushed by up to 0.8%.", "The modes and the stiffness are kept as at 0 K, so above 300 K a real crystal's coefficient usually rises further than these do.", "The full quasi-harmonic approximation, which lets the crystal soften as it swells, is no surer than the first order. Here the full approximation takes each frequency as a straight line in the strain. In our test on seven cubic crystals, a fifth to a third of its rise over the first-order value came from that simplification.", "In our test, a finer set of wavevectors typically moved the Grüneisen parameter of a group of modes by under 0.1, but by up to 0.4, and its mean frequency by up to 6%.", "The listed modes are at the volume of 0 K, and their Grüneisen parameters are for pressure from all sides. A single mode's is less sure than a group's, above all at a low frequency.", "Left out are defects, melting and other changes of phase, and any anharmonicity beyond the modes' shift with strain.", "The spins are held in their order of 0 K at every temperature, so the change of volume as that order is lost, as in Invar, is left out too, as is their heat capacity.", "In our test the first-order coefficient in plain r²SCAN was 15% too low for Ti, and 11% for Cu.", "In our test of r²SCAN on magnetic metals, the mean coefficient was 1% too high for Fe, 18% too high for Co, 19% too low for Ni (against values from memory), and 2.4 times the measured one for Cr, which is near its Néel point.", "A mean coefficient is over the directions, and at one temperature unless a range is named. The bulk moduli are Reuss's bound. Those at 0 and 300 K are the static lattice's at those temperatures' volumes, so they have only the softening that comes from swelling. The modes are grouped by frequency, and their Grüneisen parameters are weighted by heat capacity. Those, the thermal pressures and any compliances are at the volume of 0 K with zero-point motion, and the mean coefficient is the thermal pressure over three times the modulus there.", "The values leave out spin–orbit coupling.", "The remaining notes are on the crystal's structure and ground state.", "r²SCAN can give a metal moments that are too large, or that the real one lacks, and can choose the wrong order."], "structure": {"cell": {"a": 5.762}, "sites": [["Fe", "1a", 0, 0, 0], ["Fe", "3c", 0, 0.5, 0.5], ["Fe", "3d", 0.5, 0, 0], ["Fe", "8g", 0.2468, 0.2468, 0.2468], ["Ir", "1b", 0.5, 0.5, 0.5]], "relaxed_in": "r²SCAN", "starting_structure": "a calculated one, made by putting other elements into a structure from the Materials Project or the Crystallography Open Database and relaxing it with the learned potential PET-OMat"}, "values": {"mean_linear_expansion_at_300_K_1e-6_per_K": 11.0, "mean_linear_expansion_by_temperature_1e-6_per_K": {"100 K": 5.9, "200 K": 9.8, "300 K": 11.0, "400 K": 11.5, "500 K": 11.8, "700 K": 12.2, "1000 K": 12.6, "1300 K": 12.9}, "mean_linear_expansion_from_300_to_1000_K_1e-6_per_K": 12.0, "fully_quasi_harmonic_expansion_at_300_K_1e-6_per_K": 11.7, "electrons_part_of_expansion_1e-6_per_K": 0.3, "mean_gruneisen_parameter_at_300_K": 1.87, "mean_frequency_by_third_of_the_modes_cm-1": {"lowest": 143, "middle": 217, "highest": 275}, "gruneisen_parameter_by_third_of_the_modes": {"lowest": 1.9, "middle": 1.7, "highest": 2.1}, "part_of_mean_expansion_by_third_of_the_modes_1e-6_per_K": {"lowest": 3.7, "middle": 3.2, "highest": 3.8}, "thermal_pressure_at_300_K_MPa_per_K": 6.0, "zero_point_swelling_percent_of_volume": 0.54, "volume_at_300_K_Å3_per_atom": 12.1, "density_at_300_K_g_per_cm3": 8.83, "static_bulk_modulus_GPa": 186, "bulk_modulus_at_0_K_GPa": 182, "bulk_modulus_at_300_K_GPa": 176, "heat_capacity_at_constant_pressure_at_300_K_J_per_K_mol_atoms": 23.7, "specific_heat_at_300_K_J_per_g_K": 0.368, "electrons_part_of_heat_capacity_J_per_K_mol_atoms": 0.5, "calculated_wavevectors": [{"at": "X", "modes_as_cm-1_and_gruneisen_parameter": [[88, 1.8], [88, 1.8], [101, 2.0], [101, 2.0], [121, 1.9], [148, 2.3], [150, 2.1], [151, 1.5], [151, 1.5], [156, 2.1], [162, 1.8], [170, 1.84], [170, 1.84], [171, 1.79], [171, 1.79], [186, 1.7], [189, 1.79], [189, 1.79], [201, 1.75], [201, 1.75], [202, 1.97], [206, 1.45], [211, 1.36], [214, 1.73], [215, 1.54], [218, 1.38], [218, 1.38], [221, 2.01], [228, 1.83], [244, 1.69], [260, 1.71], [260, 1.71], [263, 1.95], [263, 1.95], [269, 1.85], [269, 2.17], [270, 2.2], [270, 2.2], [271, 2.07], [271, 2.07], [275, 2.11], [276, 1.9], [276, 2.04], [276, 2.04], [277, 2.2], [290, 2.21], [290, 2.21], [302, 1.98]]}]}, "ground_state": {"method": "r²SCAN", "program": "dft", "energy_above_hull_meV_per_atom": 0, "magnetic_order": "ferromagnetic"}, "notes_on_the_results": {"notes": ["The wavevectors were chosen by the learned potential PET-OMat, which gives 11.2 × 10⁻⁶/K for the mean coefficient at 300 K, on a structure that the potential relaxed and DFT didn't. In our tests such a set typically missed a denser one's mean coefficient by 1%, and one time in ten by 4%.", "No mode at these wavevectors has a negative Grüneisen parameter.", "In DFT the crystal has no imaginary mode at the wavevectors that were calculated for these numbers, near the volume that zero-point motion gives it. The electrons are smeared by 0.25 eV, which can hide an instability that comes from states near the Fermi level. The crystal is stable throughout the zone in the learned potential PET-OMat, on a structure that the potential relaxed and DFT didn't.", "A separate calculation of its harmonic spectrum, by frozen waves, found no imaginary mode at its own wavevectors."]}, "run_times": {"this_property": ["The learned potential PET-OMat, relaxation, and quasi-harmonic phonons in supercells (16-atom unit cell): 1.8 min on 4 vCPUs (AMD EPYC).", "r²SCAN single point, 8 runs (16 atoms, 256 k-points, spin-polarised): 48 to 79 s each on 4 vCPUs (Intel Xeon), summing to 8.8 min.", "r²SCAN single point, 10 runs (32 atoms, 64 k-points, spin-polarised): 2.7 to 5.9 min each on 16 vCPUs (Intel Xeon), summing to 39 min.", "Together these used 11 vCPU-hours."]}}